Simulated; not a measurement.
{"formula": "BaSr2In6O12", "space_group": "P-6", "property": "refractive index and optical absorption", "method": {"name": "r²SCAN by independent particles, moved to HSE06's gap, without excitons, local fields, phonons or spin–orbit coupling", "program": "dft", "known_error": "In our tests on 54 crystals with direct gaps over 1.2 eV, it missed the refractive index measured below the gap by 3% on average, while Abbe numbers were about a quarter too high, and absorption near the edge was often only half the measured."}, "notes": ["The onsets share the error of HSE06's gap. In our tests on 31 oxides and halides of Zn, Cd, Ga, In, Ge, Sn or Sb, HSE06's gap was nearly always narrower than the measured one, by 0.55 eV on average.", "The remaining notes are on the crystal's structure and ground state.", "The gap in r²SCAN is typically 20 to 30% too narrow, by our tests."], "structure": {"cell": {"a": 9.996, "c": 3.313}, "sites": [["Ba", "1a", 0, 0, 0], ["Sr", "1c", "1/3", "2/3", 0], ["Sr", "1f", "2/3", "1/3", 0.5], ["In", "3j", 0.0016, 0.3506, 0], ["In", "3k", 0.3494, 0.3487, 0.5], ["O", "3j", 0.115, 0.8035, 0], ["O", "3j", 0.5223, 0.3969, 0], ["O", "3k", 0.1215, 0.52, 0.5], ["O", "3k", 0.2873, 0.104, 0.5]], "relaxed_in": "r²SCAN", "starting_structure": "a calculated one from the Alexandria database"}, "values": {"refractive_index_at_long_wavelengths": 1.99, "electronic_permittivity": 3.97, "refractive_index_at_589_nm": 2.04, "refractive_index_at_589_nm_by_polarisation": {"across c": 2.03, "along c": 2.06}, "birefringence_at_long_wavelengths": 0.027, "birefringence_at_589_nm": 0.026, "abbe_number": 28, "onset_of_direct_absorption_at_1_per_μm_eV": 3.8, "onset_above_band_gap_eV": 0.34, "onset_of_direct_absorption_at_10_per_μm_eV": 4.49, "direct_absorption_at_589_nm_per_μm": 0, "efficiency_of_an_ideal_solar_cell_0.5_μm_thick_by_direct_absorption_percent": 0.5}, "ground_state": {"method": "r²SCAN", "program": "dft", "energy_above_hull_meV_per_atom": 18, "magnetic_order": "none"}, "notes_on_the_results": {"notes": ["Every transition is moved up by 0.89 eV, which makes the least direct gap 3.56 eV, as in HSE06. The band gap in HSE06 is 3.46 eV, and without phonons nothing is absorbed between the two.", "The transition across r²SCAN's least direct gap, at Γ, is weak: its Kane energy 2|p|²/m is 0.88 eV, as a mean over polarisations (1.3 across c and 0.00 along c). That is summed over the 2 transitions within about 0.03 eV of the lowest. The first transition at that point whose mean Kane energy is 1 eV or more lies 0.27 eV higher.", "Some polarisation reaches 1 per μm at 3.71 eV, and at 3.99 eV all of them do, a spread of 0.29 eV. By axis, it is first reached at 3.71 eV across c and 3.99 eV along c.", "Up to 11 eV, the mean ε₂, smoothed by 0.1 eV, has a peak of 4.3 at 9.5 eV."]}, "run_times": {"this_property": ["HSE06 single point with band energies (21 atoms, 63 k-points, bands at 5 k-points): 73 s on 16 vCPUs (AMD EPYC).", "r²SCAN single point with independent-particle optics (21 atoms, 81 k-points, 168 bands, k·p interpolation between the k-points): 1.8 min on 4 vCPUs (AMD EPYC).", "r²SCAN single point with independent-particle optics (21 atoms, 81 k-points, 1 k-point for the optics, 48 empty bands): 36 s on 4 vCPUs (AMD EPYC).", "Together these used 29 vCPU-minutes."]}}